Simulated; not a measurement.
{"formula": "KLaPdO3", "space_group": "C2/m", "property": "Seebeck coefficient against doping and temperature", "of": {"carriers": "electrons"}, "method": {"name": "Boltzmann equation at a constant relaxation time, on r²SCAN's bands with spin–orbit coupling", "program": "The DFT code and BoltzTraP2 26.3.1", "known_error": "In our tests on 18 doped crystals with gaps under 1 eV in r²SCAN, it missed 76 measured coefficients by 24 μV/K in the median, and nine in ten by under 100."}, "notes": ["BoltzTraP2 interpolated the bands from 540 k-points that symmetry leaves distinct, and misses further points near the edges by about 1 meV.", "Each mass is that of one parabolic band with as many electrons and the same conductivity or Seebeck coefficient. Those are of the electrons alone, and count the undoped crystal's own among them.", "While one sign of carrier conducts, the coefficient depends on how the relaxation time changes with energy, and not on its length. The second set of values has scattering in proportion to the density of states, which in doped crystals missed measurements by more, nearly always falling short, and sometimes had the wrong sign.", "The highest power factor is sought among the dopings of 10¹⁷ to 10²¹ per cm³ that give the coefficient the carriers' own sign, and leave the Fermi level within 0.5 eV of the gap.", "Doping only moves the Fermi level in the static crystal's bands, which is crude at 10²¹ per cm³. Phonon drag and polarons are left out, and whether the crystal can be so doped or so heated isn't calculated."], "caution": "Some of these results are doubtful; see the notes after them.", "values": {"net_doping_per_cm3": [1e+18, 1e+19, 1e+20, 1e+21], "seebeck_coefficient_microvolt_per_K": {"300 K": [-569, -372, -179, -49], "600 K": [-588, -449, -255, -89], "900 K": [-369, -410, -298, -118]}, "seebeck_coefficient_with_scattering_by_density_of_states_microvolt_per_K": {"300 K": [-538, -341, -155, -30], "600 K": [-584, -413, -218, -66], "900 K": [-433, -415, -266, -104]}, "seebeck_coefficient_by_axis_microvolt_per_K": {"best conducting": {"300 K": [-571, -373, -180, -50], "600 K": [-590, -451, -257, -90], "900 K": [-370, -411, -300, -119]}, "second": {"300 K": [-553, -355, -158, -17], "600 K": [-579, -409, -211, -38], "900 K": [-412, -395, -244, -56]}, "third": {"300 K": [-499, -302, -122, -101], "600 K": [-97, -454, -290, -123], "900 K": [134, -90, -322, -124]}}, "conductivity_over_relaxation_time_1e18_per_ohm_m_s": {"300 K": [0.055, 0.55, 5.5, 48], "600 K": [0.066, 0.52, 5.1, 46], "900 K": [0.49, 0.76, 4.9, 44]}, "conductivity_over_relaxation_time_by_axis_1e18_per_ohm_m_s": {"best conducting": {"300 K": [0.16, 1.6, 15, 140], "600 K": [0.19, 1.5, 15, 130], "900 K": [1.4, 2.2, 14, 130]}, "second": {"300 K": [0.0099, 0.098, 0.92, 3.7], "600 K": [0.0092, 0.074, 0.69, 3.5], "900 K": [0.051, 0.083, 0.53, 3.1]}, "third": {"300 K": [0.00042, 0.0041, 0.029, 0.42], "600 K": [0.0006, 0.0031, 0.029, 0.43], "900 K": [0.0077, 0.0078, 0.034, 0.4]}}, "undoped_seebeck_coefficient_microvolt_per_K": {"600 K": -499, "900 K": -359}, "undoped_seebeck_coefficient_with_scattering_by_density_of_states_microvolt_per_K": {"600 K": -614, "900 K": -434}, "undoped_seebeck_coefficient_by_axis_microvolt_per_K": {"best conducting": {"600 K": -501, "900 K": -360}, "second": {"600 K": -600, "900 K": -412}, "third": {"600 K": 382, "900 K": 157}}, "undoped_conductivity_over_relaxation_time_1e18_per_ohm_m_s": {"600 K": 0.032, "900 K": 0.47}, "undoped_conductivity_over_relaxation_time_by_axis_1e18_per_ohm_m_s": {"best conducting": {"600 K": 0.091, "900 K": 1.4}, "second": {"600 K": 0.0041, "900 K": 0.049}, "third": {"600 K": 0.00069, "900 K": 0.0079}}, "undoped_carriers_of_each_sign_per_cm3": {"600 K": 5.3e+17, "900 K": 8.3e+18}, "fermi_level_above_the_conduction_band_bottom_eV": {"300 K": [-0.11, -0.05, 0.02, 0.2], "600 K": [-0.26, -0.15, -0.02, 0.19], "900 K": [-0.28, -0.24, -0.08, 0.17]}, "conductivity_mass_in_electron_masses": {"300 K": [0.51, 0.51, 0.52, 0.59], "600 K": [0.54, 0.54, 0.55, 0.61], "900 K": [0.57, 0.57, 0.58, 0.63]}, "seebeck_mass_in_electron_masses": {"300 K": [1.8, 1.8, 1.7, 1.7], "600 K": [1.7, 1.7, 1.6, 1.6], "900 K": [1.6, 1.6, 1.6, 1.5]}, "highest_power_factor_over_relaxation_time_1e10_W_per_m_K2_s": {"300 K": 18, "600 K": 43, "900 K": 67}, "doping_at_that_power_factor_per_cm3": {"300 K": 1e+20, "600 K": 4e+20, "900 K": 6e+20}, "seebeck_coefficient_at_that_power_factor_microvolt_per_K": {"300 K": -158, "600 K": -147, "900 K": -160}, "gap_of_these_bands_eV": 0.7}, "structure": {"cell": {"a": 13.437, "b": 3.987, "c": 7.455, "beta": 105.69}, "sites": [["K", "4i", 0.1415, 0, 0.0654], ["La", "4i", 0.1504, 0, 0.5843], ["Pd", "4i", 0.4935, 0, 0.728], ["O", "4i", 0.0069, 0, 0.3028], ["O", "4i", 0.3338, 0, 0.6375], ["O", "4i", 0.3492, 0, 0.2132]], "relaxed_in": "r²SCAN", "starting_structure": "a measured one from the Crystallography Open Database"}, "ground_state": {"method": "r²SCAN", "program": "dft", "energy_above_hull_meV_per_atom": 0, "magnetic_order": "none"}, "notes_on_the_results": {"notes": ["The undoped crystal's own electrons and holes change the coefficient by 10 μV/K or more up to 10¹⁸ per cm³ at 600 K and up to 10¹⁹ at 900 K, and the second set's often at heavier doping and lower temperature too. Those values hang on the gap, and on giving electrons and holes the same relaxation time. r²SCAN usually makes a gap too narrow. HSE06 gives these bands a gap of 2.19 eV.", "The bands have a gap of 0.70 eV, against a gap of 0.69 eV without spin–orbit coupling. r²SCAN puts empty f bands too low and filled ones too high, so these results would be unreliable if the narrow f bands of La lay near a band edge, which this calculation doesn't tell.", "Within 0.3 eV of their bottom, the conduction bands have minima at the zone-boundary point k = (1, 0, 0) (one valley) and at the zone-boundary point k = (1, 0, −0.5) (one valley, 0.15 eV higher). Here k is in the reciprocal axes of the conventional cell. Valleys with a barrier of under 15 meV between them count as one.", "The undoped values hang on the gap, and the coefficient above all on the assumption that electrons and holes have the same relaxation time. At 300 K the gap is too wide for the sums to give them.", "The values without an axis are for grains of all orientations side by side. In so low a symmetry the axes are the conductivity's principal ones, which are found anew at each doping and temperature. It can conduct under 5% as well along the second and along the third as it does at best, so the coefficient there is of little use, and a few carriers of the other sign can set it.", "The remaining notes are on the crystal's structure and ground state.", "In our tests on compounds of Rh, Ir, Pd, Pt or Au with oxygen or a halogen, so narrow a gap in r²SCAN was typically 45 to 65% narrower than HSE06's, which may itself be too wide."]}, "run_times": {"this_property": ["r²SCAN+SOC single point with band energies, 3 runs (12 atoms, 108 k-points): from 24 s (bands at 64 k-points) to 71 s (bands at 262 k-points) on 16 vCPUs (AMD EPYC), summing to 2.5 min.", "BoltzTraP2, band interpolation and Boltzmann transport (12 atoms, 9 bands, 540 irreducible k-points): 11 s on 4 vCPUs (AMD EPYC).", "BoltzTraP2, band interpolation and search for valleys (12 atoms, 9 bands, 540 irreducible k-points): 8 s on 4 vCPUs (AMD EPYC).", "Together these used 40 vCPU-minutes."]}}